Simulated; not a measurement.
{"formula": "K2AuInI6", "space_group": "R3", "property": "Bader charges", "method": {"name": "r²SCAN+rVV10, with Bader's analysis of the density", "program": "our DFT code", "known_error": "In our tests on over 100 crystals, our DFT code's and VASP's mean charges of an element differed by 0.01 e in the median, and by about 0.3 e at most, in perchlorates, where our DFT code's match a calculation with all the electrons."}, "notes": ["Sites are numbered by element in the order of the structure's list, and are given only where an element's atoms differ by 0.05 e or more.", "A Bader charge is not an oxidation state: in a salt it's usually smaller, and in an alloy it also counts how the atoms share the space.", "Our own script averages the atoms' charges, and gives any maximum of the density on a bond between two like atoms of a non-metal or metalloid to those atoms.", "The values leave out spin–orbit coupling.", "The remaining notes are on the crystal's structure and ground state.", "In our tests on compounds of Rh, Ir, Pd, Pt or Au with oxygen or a halogen, the gap in r²SCAN+rVV10 was typically 30 to 50% narrower than HSE06's, which may itself be too wide.", "With spin–orbit coupling a gap in r²SCAN+rVV10 is usually too narrow, so it needn't be nearer the real one than the gap without."], "caution": "The crystal's structure or ground state is in some doubt; see the notes after the results.", "values": {"mean_charges_e": {"K": 0.85, "Au": -0.01, "In": 1.2, "I": -0.48}, "charges_of_unlike_sites_e": {"I1": -0.4, "I2": -0.56}, "mean_basin_volumes_Å3": {"K": 23.7, "Au": 31.2, "In": 18.2, "I": 48.9}}, "structure": {"cell": {"a": 8.254, "c": 19.897}, "sites": [["K", "3a", 0, 0, 0], ["K", "3a", 0, 0, 0.4762], ["Au", "3a", 0, 0, 0.1804], ["In", "3a", 0, 0, 0.7509], ["I", "9b", 0.0292, 0.6066, 0.5191], ["I", "9b", 0.0861, 0.3368, 0.3461]], "relaxed_in": "r²SCAN+rVV10", "starting_structure": "a calculated one from the Alexandria database"}, "ground_state": {"method": "r²SCAN+rVV10", "program": "our DFT code", "energy_above_hull_meV_per_atom": 72, "magnetic_order": "none"}, "notes_on_the_results": {"notes": ["The remaining notes are on the crystal's structure and ground state.", "The crystal's relaxation moved far from the starting structure."]}, "run_times": {"this_property": ["Our DFT code, r²SCAN+rVV10 single point with Bader charges (10 atoms, 5×5×5 k-mesh): 65 s on 4 vCPUs (Intel Xeon)."]}}